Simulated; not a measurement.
{"formula": "TiCu2P2", "space_group": "P-3m1", "property": "electric field gradients and quadrupole couplings", "method": {"name": "r²SCAN", "program": "dft", "known_error": "In our tests on 74 crystals, 83 quadrupole couplings of various elements lay typically 10% from the measured ones, and within 25% four times in five, though small ones can be far off."}, "notes": ["The gradients are for atoms at rest. Vzz is the tensor's principal value of largest size. A coupling is the size of eQVzz/h, for the isotope's tabulated quadrupole moment Q (Stone, IAEA, INDC(NDS)-0833, 2021)."], "caution": "Some of these results are doubtful; see the notes after them.", "values": {"sites": {"Ti": {"Vzz_1e21_V_per_m2": -0.87, "asymmetry": 0.0, "isotope": "49Ti", "quadrupole_coupling_size_MHz": 5.21, "highest_NQR_line_MHz": 1.12}, "Cu": {"Vzz_1e21_V_per_m2": 0.4, "asymmetry": 0.0, "Vzz_axis": "along c (towards a neighbouring P)", "isotope": "63Cu", "quadrupole_coupling_size_MHz": 2.14, "highest_NQR_line_MHz": 1.07}, "P": {"Vzz_1e21_V_per_m2": 1.08, "asymmetry": 0.0}}}, "structure": {"cell": {"a": 3.703, "c": 6}, "sites": [["Ti", "1a", 0, 0, 0], ["Cu", "2d", "1/3", "2/3", 0.3656], ["P", "2d", "1/3", "2/3", 0.7627]], "relaxed_in": "r²SCAN", "starting_structure": "a calculated one, made by putting other elements into a structure from the Materials Project or the Crystallography Open Database and relaxing it with the learned potential PET-OMat"}, "ground_state": {"method": "r²SCAN", "program": "dft", "energy_above_hull_meV_per_atom": 0, "magnetic_order": "none"}, "notes_on_the_results": {"notes": ["By Löwdin's projections, Cu's d orbitals hold 9.70 electrons, and dxy + dx²−y² − (dxz + dyz)/2 − dz² is 0.00, with z along the axis of Vzz. These counts move charge from anions to cations, so they compare only between sites with like neighbours, and to about 0.03 electron. A positive imbalance makes Vzz more positive, but uneven p orbitals, which aren't counted, often outweigh it.", "At Ti and P, a coarser mesh of k-points may change the gradient by up to a quarter, or by 0.04 × 10²¹ V/m² where it is small."]}, "run_times": {"this_property": ["r²SCAN single point with electric field gradients (5 atoms, 6,776 k-points): 10 s on 16 vCPUs (AMD EPYC).", "r²SCAN single point with electric field gradients (5 atoms, 3,179 k-points): 18 s on 4 vCPUs (AMD EPYC).", "r²SCAN single point (5 atoms, 1,521 k-points): 9 s on 4 vCPUs (AMD EPYC).", "Together these used 4.5 vCPU-minutes."]}}